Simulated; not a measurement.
{"formula": "LuBi2O4Cl", "space_group": "P4/mmm", "property": "Raman spectrum", "method": {"name": "harmonic modes at Γ, from force constants, Born charges and Raman tensors by perturbation theory in r²SCAN, with Placzek's formula for a powder's areas at 532 nm and 300 K, off resonance", "program": "The DFT code, with our own scripts for the modes, their symmetries and their areas", "known_error": "In our tests on 40 insulators, half of 110 measured Raman lines were met within 1.4%, and nine in ten within 7%; the line of largest area was the one that is measured strongest in 8 of 10 crystals (whose spectra we took from memory), and no efficiency was set against a measured one."}, "notes": ["Strongest means of largest area. Widths aren't calculated, and a narrow line may stand taller.", "Only a few kinds of bond are examined in naming a mode's motion, so it may also stretch others.", "The vibrations are calculated without spin–orbit coupling, which can shift them with such heavy atoms.", "The remaining notes are on the crystal's structure and ground state.", "The gap in r²SCAN is typically 20 to 30% too narrow, by our tests.", "With spin–orbit coupling a gap in r²SCAN is usually too narrow, so it needn't be nearer the real one than the gap without."], "caution": "Some of these results are doubtful; see the notes after them.", "values": {"lines_allowed_by_symmetry": 6, "strongest_line_cm-1": 559, "strongest_line_percent_of_area": 36, "strongest_line_efficiency_1e-9_per_cm_per_sr": 330, "total_efficiency_1e-9_per_cm_per_sr": 900, "lines": [{"frequency_cm-1": 58, "symmetry": "Eg", "area_percent_of_strongest": 50, "kinetic_energy_and_motion": "Bi 95%"}, {"frequency_cm-1": 129, "symmetry": "A1g", "area_percent_of_strongest": 87, "kinetic_energy_and_motion": "Bi 96%"}, {"frequency_cm-1": 280, "symmetry": "Eg", "area_percent_of_strongest": 26, "kinetic_energy_and_motion": "O 96%; stretches Bi–O and Lu–O"}, {"frequency_cm-1": 448, "symmetry": "B1g", "area_percent_of_strongest": 5, "kinetic_energy_and_motion": "O 100%; stretches Lu–O and Bi–O"}, {"frequency_cm-1": 479, "symmetry": "Eg", "area_percent_of_strongest": 7, "kinetic_energy_and_motion": "O 100%; stretches Bi–O and Lu–O"}, {"frequency_cm-1": 559, "symmetry": "A1g", "area_percent_of_strongest": 100, "kinetic_energy_and_motion": "O 96%; stretches Lu–O and Bi–O"}], "optical_modes_by_where_symmetry_allows_them": {"Raman": "2A1g + B1g + 3Eg", "infrared": "3A2u + 4Eu", "neither Raman nor infrared": "B2u"}, "mean_electronic_permittivity": 5.1}, "structure": {"cell": {"a": 3.83, "c": 8.951}, "sites": [["Lu", "1a", 0, 0, 0], ["Bi", "2h", 0.5, 0.5, 0.2757], ["O", "4i", 0, 0.5, 0.1503], ["Cl", "1b", 0, 0, 0.5]], "relaxed_in": "r²SCAN", "starting_structure": "a measured one from the Crystallography Open Database"}, "ground_state": {"method": "r²SCAN", "program": "dft", "energy_above_hull_meV_per_atom": 0, "magnetic_order": "none"}, "notes_on_the_results": {"notes": ["The line at 129 cm⁻¹ is 87% as strong as the strongest, so a small error could make them change places.", "In the vibration at 559 cm⁻¹, with the largest move of an atom taken as 0.1 Å, the first-order changes of length include +0.05 Å for Bi–O (2.22 Å long) and −0.06 Å for Lu–O (2.34 Å long).", "With a least direct gap of only 2.10 eV in r²SCAN, the Raman strengths are rough, and in our test a gap of 1.2 eV gave ZnO the wrong strongest line. They grow fast as a gap narrows, so any error in the gap shows in them, and a laser of 2.33 eV that is near the real gap, or above it, gives other strengths, by resonance.", "A separate calculation of its harmonic spectrum, by frozen waves, found no imaginary mode at its own wavevectors."]}, "run_times": {"this_property": ["r²SCAN DFPT Γ-point phonons, permittivity and Born charges with their ground state (8 atoms, 100 k-points, further k-points of its own for the field's response): 73 s on 4 vCPUs (Intel Xeon 6975P-C).", "r²SCAN DFPT Raman tensors and χ⁽²⁾ with their ground state (8 atoms, 108 k-points, 324-point k-mesh for the density and further k-points of its own for the field's response): 75 s on 16 vCPUs (AMD EPYC).", "Together these used 25 vCPU-minutes."]}}